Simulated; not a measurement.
{"formula": "Na2TlLaBr6", "space_group": "R3", "property": "refractive index and optical absorption", "method": {"name": "r²SCAN with spin–orbit coupling, by independent particles, with the shift that would give HSE06's gap without the coupling, and without excitons, local fields or phonons", "program": "dft", "known_error": "In our tests it missed 15 measured gaps of compounds of Tl, Pb or Bi by 0.4 eV on average, mostly too low, and eight refractive indices were 4% too high."}, "notes": ["Each transition is smeared by 0.1 eV, which limits how well an onset is placed.", "r²SCAN misplaces the f levels of La, so the transitions from or to them are unreliable.", "In our tests on five halides of Tl or Pb, HSE06's gap with the coupling was 0.4 to 1.0 eV narrower than the measured one.", "The remaining notes are on the crystal's structure and ground state.", "Without spin–orbit coupling, the gap in r²SCAN+rVV10 of a halide of Tl or Pb is typically about 10% too narrow.", "With spin–orbit coupling a gap in r²SCAN+rVV10 is usually too narrow, so it needn't be nearer the real one than the gap without."], "values": {"refractive_index_at_long_wavelengths": 1.81, "electronic_permittivity": 3.26, "refractive_index_at_589_nm": 1.85, "refractive_index_at_589_nm_by_polarisation": {"across c": 1.85, "along c": 1.83}, "birefringence_at_long_wavelengths": 0.019, "birefringence_at_589_nm": 0.021, "abbe_number": 28, "onset_of_direct_absorption_at_1_per_μm_eV": 4.82, "onset_above_band_gap_eV": 0.1, "onset_of_direct_absorption_at_10_per_μm_eV": 5.25, "direct_absorption_at_589_nm_per_μm": 0, "efficiency_of_an_ideal_solar_cell_0.5_μm_thick_by_direct_absorption_percent": 0.0}, "structure": {"cell": {"a": 7.569, "c": 20.279}, "sites": [["Na", "3a", 0, 0, 0], ["Na", "3a", 0, 0, 0.4873], ["Tl", "3a", 0, 0, 0.2029], ["La", "3a", 0, 0, 0.6834], ["Br", "9b", 0.0119, 0.3494, 0.7518], ["Br", "9b", 0.0138, 0.6046, 0.2537]], "relaxed_in": "r²SCAN+rVV10", "starting_structure": "a calculated one from the Alexandria database"}, "ground_state": {"method": "r²SCAN+rVV10", "program": "dft", "energy_above_hull_meV_per_atom": 65, "magnetic_order": "none"}, "notes_on_the_results": {"notes": ["Every transition is moved up by 1.16 eV, which without the coupling would make the least direct gap 4.94 eV, as in HSE06. The coupling narrows r²SCAN's least direct gap by 0.13 eV, to 3.65 eV, which the shift makes 4.81 eV. It narrows r²SCAN's band gap by 0.13 eV, and the same change turns the 4.85 eV in HSE06 into 4.72 eV.", "The polarisations' onsets lie close together: their spread, from where one reaches 1 per μm to where all do, is 0.01 eV.", "Up to 12 eV, the mean ε₂, smoothed by 0.1 eV, has peaks of 4.1 at 6.7 eV and 3.4 at 8.9 eV.", "Without the coupling, by the same functional and shift, absorption would reach 1 per μm at 4.94 eV, which is 0.09 eV above its band gap of 4.85 eV; the index at 589 nm would be 1.84; the Abbe number would be 29.3; a film's efficiency would be 0.0%.", "HSE06's own gap with the coupling is 4.55 eV, where this spectrum takes 4.72."]}, "run_times": {"this_property": ["r²SCAN single point, 2 runs (10 atoms): 14 s (3×3×3 k-mesh) and 32 s (5×5×5 k-mesh) on 4 vCPUs (Intel Xeon).", "r²SCAN single point with band energies, 2 runs (10 atoms, 3×3×3 k-mesh): 28 s (bands at 25 k-points) and 45 s (bands at 52 k-points) on 4 vCPUs (Intel Xeon).", "HSE06 single point with band energies (10 atoms, 16 k-points, bands at 2 k-points): 32 s on 16 vCPUs (Intel Xeon).", "r²SCAN+SOC single point with band energies (10 atoms, 3×3×3 k-mesh, with a search for the band edges over many further k-points): 18 s on 16 vCPUs (Intel Xeon).", "r²SCAN+SOC single point with independent-particle optics (10 atoms, 4×4×4 k-mesh, 12×12×12 k-mesh for the optics, 224 bands): 6.7 min on 16 vCPUs (AMD EPYC).", "r²SCAN single point with independent-particle optics (10 atoms, 4×4×4 k-mesh, 12×12×12 k-mesh for the optics, 112 bands): 77 s on 16 vCPUs (Intel Xeon).", "r²SCAN single point with independent-particle optics (10 atoms, 4×4×4 k-mesh, 112 bands, k·p interpolation between the k-points): 1.7 min on 4 vCPUs (Intel Xeon).", "Together these used 2.6 vCPU-hours."]}}